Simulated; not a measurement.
{"formula": "ZrTaAlC", "space_group": "P-3m1", "property": "relaxed structure and formation energy", "method": {"name": "r²SCAN", "program": "dft", "known_error": "On alloys and other crystals with few anions or none in our tests, it missed measured formation enthalpies by 0.05 eV per atom and volumes by 1.5% on average. Its competing phases and elements may have used any of our builds. Put on one zero, their energies agreed within 0.13 meV per atom in nine of ten, but about one magnetic run in fifty ended in another state."}, "notes": ["A learned potential took the relaxation's first steps, and DFT finished it. No distortion of lower symmetry was looked for, except any that an order of spins or orbitals brings, so the crystal may be unstable against one.", "The values with spin–orbit coupling rest on a further run, with no atom moved. All the others leave it out.", "The hull is built from a list of measured and predicted phases of these elements, in the same method. Most of those were relaxed by a learned potential and then loosely by DFT, which in a few left the potential's cell as it was.", "In our tests the cohesive energies of 22 transition metals missed by 0.4 eV per atom on average, and a compound carries its elements' errors in proportion.", "The states at the Fermi level are averaged over about 0.1 eV.", "A label such as C1 counts that element's sites, in the structure's order.", "The formation energy is relative to ω-Zr (lower in r²SCAN than its usual form), bcc Ta, fcc Al and graphite.", "Our list of phases has no other structure of this formula, so none was compared."], "values": {"formation_energy_eV_per_atom": -0.638, "energy_above_hull_meV_per_atom": 102, "cohesive_energy_eV_per_atom": 6.85, "band_gap_eV": 0.0, "states_at_fermi_level_per_eV_per_atom": 0.32, "unenhanced_sommerfeld_coefficient_mJ_per_K2_per_mol_of_atoms": 0.75, "density_g_per_cm3": 8.22, "volume_Å3_per_atom": 15.72, "magnetic_order": "none", "formation_energy_with_spin_orbit_eV_per_atom": -0.64, "band_gap_with_spin_orbit_eV": 0.0, "states_at_fermi_level_with_spin_orbit_per_eV_per_atom": 0.34, "dimensions_of_bonding": 3, "is_polar": false, "nearest_neighbours_Å": {"Ta–C": 2.2, "Zr–C": 2.26, "Ta–Al": 2.88}, "neighbours": {"Zr": "3 C at 2.26 Å, 3 Al at 3.02 Å and 9 Zr at 3.20 Å", "Ta": "3 C at 2.20 Å, 3 Al at 2.88 Å and 9 Ta (3 at 3.03 and 6 at 3.20 Å)", "Al": "3 Ta at 2.88 Å, 3 Zr at 3.02 Å and 6 Al at 3.20 Å [anticuboctahedron]", "C1": "6 Zr at 2.26 Å [CZr₆ octahedron]", "C2": "6 Ta at 2.20 Å [CTa₆ octahedron]"}, "lowest_mixture_of_other_formulas": [{"formula": "ZrAl2", "space_group": "P6_3/mmc", "share_of_atoms": 0.375, "formation_energy_eV_per_atom": -0.607, "structure_is_from": "the Materials Project"}, {"formula": "Ta2C", "space_group": "P-3m1", "share_of_atoms": 0.352, "formation_energy_eV_per_atom": -0.698, "structure_is_from": "the Materials Project"}, {"formula": "Zr5TaC6", "space_group": "C2/m", "share_of_atoms": 0.188, "formation_energy_eV_per_atom": -0.979, "structure_is_from": "Alexandria"}, {"formula": "Zr6C5", "space_group": "C2/m", "share_of_atoms": 0.086, "formation_energy_eV_per_atom": -0.975, "structure_is_from": "Alexandria"}], "energy_above_that_mixture_meV_per_atom": 102}, "structure": {"cell": {"a": 3.195, "c": 14.226}, "sites": [["Zr", "2d", "1/3", "2/3", 0.0917], ["Ta", "2d", "1/3", "2/3", 0.4154], ["Al", "2d", "1/3", "2/3", 0.7401], ["C", "1a", 0, 0, 0], ["C", "1b", 0, 0, 0.5]], "relaxed_in": "r²SCAN", "before_relaxation": {"source": "a calculated one from the Open Quantum Materials Database", "space_group": "P-3m1", "cell": {"a": 3.212, "c": 14.221}, "sites": [["Zr", "2d", "1/3", "2/3", 0.0921], ["Ta", "2d", "1/3", "2/3", 0.4154], ["Al", "2d", "1/3", "2/3", 0.7405], ["C", "1a", 0, 0, 0], ["C", "1b", 0, 0, 0.5]]}}, "notes_on_the_results": {"notes": ["Through its 3 C, Zr shares edges with 3 Zr, and corners with 9 Zr (Zr–C–Zr 90 to 180°). Through its 3 C, Ta shares edges with 3 Ta, and corners with 9 Ta (Ta–C–Ta 93 to 180°). That count leaves out Al.", "No lower state came from starting with parallel or opposed spins."]}, "run_times": {"relaxation_and_ground_state": ["The learned potential PET-MAD, first guess at the structure, which DFT may not use (8 atoms): 14 s on 4 vCPUs (Intel Xeon).", "r²SCAN single point, 8 runs: from 6 s (8 atoms, 288 k-points, light settings) to 22 s (8 atoms, 288 k-points, spin-polarised, light settings) on 4 vCPUs (Intel Xeon), summing to 1.7 min.", "r²SCAN single point, 2 runs (16 atoms, 144 k-points, spin-polarised, light settings): 13 to 20 s each on 16 vCPUs (Intel Xeon).", "r²SCAN relaxation, 2 runs (8 atoms): 8 s (882 k-points, 4 steps) and 11 s (432 k-points, 6 steps) on 16 vCPUs (Intel Xeon).", "r²SCAN single point with band energies (8 atoms, 432 k-points, bands at 192 k-points): 11 s on 16 vCPUs (Intel Xeon).", "r²SCAN single point with density of states (8 atoms, 162 k-points, 1,296-point k-mesh for the density of states): 18 s on 4 vCPUs (Intel Xeon).", "r²SCAN+SOC single point with density of states (8 atoms, 162 k-points, 1,296-point k-mesh for the density of states): 13 s on 16 vCPUs (Intel Xeon).", "Together these used 29 vCPU-minutes."]}}